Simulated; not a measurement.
{"formula": "Ca3(AsO4)2", "space_group": "R-3m", "property": "phonon spectrum", "method": {"name": "harmonic phonons by finite displacements in r²SCAN", "program": "Our DFT code for the forces and phonopy 4.13 for the interpolation, with our own scripts for the force constants and sums", "known_error": "In our tests of r²SCAN, 11 of 136 crystals with a measured structure had an imaginary mode, and in 7 crystals whose lowest mode was at 20i to 73i cm⁻¹, VASP's lay within 9 cm⁻¹ of it."}, "notes": ["The force constants are from frozen waves at 4 distinct wavevectors, on a superlattice that is at least 10 Å across.", "The LO–TO splitting is from Born charges and ε∞ found by perturbation theory in our DFT code with r²SCAN.", "The optical frequencies at Γ are without the shift of the longitudinal modes.", "The zone's boundary is listed only where a wave doubles the cell.", "The dispersion's lines are in the reciprocal axes of the conventional cell, and run from Γ up to the wave that doubles the primitive cell. A point with * is interpolated, which is least sure for the lowest branches, and can make a real mode imaginary. At ζ = 0 the longitudinal modes have their shift for that direction.", "A negative frequency is an imaginary one.", "Wavevectors q are in the reciprocal axes of the conventional cell.", "The remaining notes are on the crystal's structure and ground state.", "The gap in r²SCAN is typically 20 to 30% too narrow, by our tests."], "caution": "Some of these results are doubtful; see the notes after them.", "structure": {"cell": {"a": 5.479, "c": 18.813}, "sites": [["Ca", "3a", 0, 0, 0], ["Ca", "6c", 0, 0, 0.1986], ["As", "6c", 0, 0, 0.4044], ["O", "6c", 0, 0, 0.3158], ["O", "18h", 0.1649, 0.8351, 0.1003]], "relaxed_in": "r²SCAN", "starting_structure": "a guess, made by putting other elements into another crystal's structure, and relaxing or resizing it with learned potentials"}, "values": {"has_imaginary_modes": true, "most_imaginary_frequency_cm-1": -111, "most_imaginary_at": "q = (0, 0, 3/2)", "highest_frequency_cm-1": 979, "optical_frequencies_at_gamma_cm-1": [-108, 34, 34, 47, 47, 75, 106, 106, 152, 152, 165, 199, 199, 225, 226, 226, 280, 303, 316, 316, 364, 364, 388, 388, 388, 402, 402, 504, 807, 807, 810, 810, 841, 856, 895, 915], "highest_longitudinal_frequency_at_gamma_cm-1": 979, "frequencies_at_zone_boundary_cm-1": {"q = (0, 0, 3/2)": [-111, -79, -79, -40, -40, 57, 57, 78, 120, 120, 161, 161, 167, 167, 169, 196, 214, 229, 229, 267, 288, 340, 340, 368, 368, 377, 377, 401, 401, 504, 507, 805, 805, 812, 812, 859, 867, 896, 977], "q = (0, 1/2, 1)": [-59, -56, 63, 78, 98, 102, 107, 109, 152, 156, 161, 169, 190, 192, 208, 214, 216, 219, 235, 269, 281, 302, 333, 359, 362, 371, 388, 415, 433, 439, 483, 807, 814, 826, 827, 869, 876, 914, 918], "q = (1/2, 0, 1/2)": [-48, -17, 59, 78, 79, 99, 114, 136, 137, 146, 157, 158, 180, 187, 204, 212, 233, 235, 247, 271, 280, 294, 313, 359, 373, 380, 399, 412, 420, 438, 483, 806, 814, 824, 828, 861, 884, 902, 917]}, "dispersion_cm-1": {"(ζ, 0, 0)": {"ζ = 0": [-108, 0, 0, 0, 34, 40, 47, 75, 106, 106, 152, 152, 165, 199, 199, 202, 225, 226, 277, 280, 303, 316, 316, 364, 388, 388, 388, 402, 402, 406, 504, 807, 807, 810, 841, 856, 889, 895, 915], "ζ = 3/4*": [-71, -52, -26, 71, 82, 88, 94, 100, 141, 142, 154, 162, 171, 174, 180, 191, 209, 231, 236, 270, 289, 321, 325, 363, 368, 376, 391, 406, 409, 470, 495, 806, 813, 814, 832, 858, 869, 897, 949], "ζ = 1*": [-110, -69, -69, -28, -28, 49, 49, 77, 118, 118, 131, 159, 159, 174, 174, 191, 223, 229, 229, 270, 306, 334, 334, 367, 367, 381, 381, 402, 402, 499, 508, 805, 805, 811, 811, 858, 866, 896, 978], "ζ = 3/2": [-59, -56, 63, 78, 98, 102, 107, 109, 152, 156, 161, 169, 190, 192, 208, 214, 216, 219, 235, 269, 281, 302, 333, 359, 362, 371, 388, 415, 433, 439, 483, 807, 814, 826, 827, 869, 876, 914, 918]}, "(ζ, ζ, 0)": {"ζ = 0": [-108, 0, 0, 0, 34, 40, 47, 75, 106, 106, 152, 152, 165, 199, 199, 202, 225, 226, 277, 280, 303, 316, 316, 364, 388, 388, 388, 402, 402, 406, 504, 807, 807, 810, 841, 856, 889, 895, 915], "ζ = 1/3*": [-57, 52, 61, 100, 108, 121, 128, 134, 145, 146, 155, 165, 170, 176, 182, 210, 222, 234, 261, 268, 273, 308, 313, 359, 372, 382, 385, 413, 432, 439, 478, 810, 810, 828, 828, 870, 881, 906, 913], "ζ = 1/2": [-59, -56, 63, 78, 98, 102, 107, 109, 152, 156, 161, 169, 190, 192, 208, 214, 216, 219, 235, 269, 281, 302, 333, 359, 362, 371, 388, 415, 433, 439, 483, 807, 814, 826, 827, 869, 876, 914, 918]}, "(0, 0, ζ)": {"ζ = 0": [-108, 0, 0, 0, 34, 34, 47, 47, 75, 106, 106, 152, 152, 165, 199, 199, 226, 226, 235, 280, 316, 316, 346, 364, 364, 388, 388, 402, 402, 488, 504, 807, 807, 810, 810, 856, 861, 895, 979], "ζ = 3/4*": [-110, -56, -56, -4, -4, 42, 42, 76, 101, 115, 115, 157, 157, 181, 182, 182, 228, 228, 230, 273, 321, 328, 328, 366, 366, 384, 384, 402, 402, 495, 507, 806, 806, 811, 811, 857, 864, 895, 978], "ζ = 3/2": [-111, -79, -79, -40, -40, 57, 57, 78, 120, 120, 161, 161, 167, 167, 169, 196, 214, 229, 229, 267, 288, 340, 340, 368, 368, 377, 377, 401, 401, 504, 507, 805, 805, 812, 812, 859, 867, 896, 977]}}, "density_of_states": {"bin_width_cm-1": 50, "percent_of_modes": [2, 8, 11, 13, 10, 6, 5, 10, 7, 3, 0, 0, 0, 0, 0, 0, 10, 6, 4, 0], "percent_imaginary": 4.8}, "mean_frequency_cm-1": null, "zero_point_energy_meV_per_atom": null, "vibrational_entropy_J_per_K_mol_atoms": null, "isochoric_heat_capacity_J_per_K_mol_atoms": null}, "ground_state": {"method": "r²SCAN", "program": "our DFT code", "energy_above_hull_meV_per_atom": 24, "magnetic_order": "none"}, "notes_on_the_results": {"notes": ["There are imaginary modes at 4 of the 4 wavevectors that were calculated. The lowest calculated mode is 111i cm⁻¹ at q = (0, 0, 3/2). It has 100% of its kinetic energy on O, and moves the atoms mostly perpendicular to c. O moves furthest. So the crystal would distort at 0 K, unless zero-point motion prevents it. Heat can make such a structure stable, which harmonic phonons can't show.", "The sums over the modes don't count as values, since they need every mode to be real. With every imaginary mode, which is 4.8% of all, taken as a real one of the same size, the sums over the zone give a mean frequency of 358 cm⁻¹, a zero-point energy of 66.5 meV per atom, and at 298 K an entropy of 23.7 and a heat capacity of 19.0 J/(K·mol of atoms). The lowest gap in the spectrum runs from 346 to 358 cm⁻¹.", "The remaining notes are on the crystal's structure and ground state.", "The crystal lies 24 meV per atom above another structure of this formula, one from the Materials Project in space group R3."]}, "run_times": {"this_property": ["Our DFT code, r²SCAN single point, 13 runs (13 atoms, 128 k-points): 12 to 32 s each on 4 vCPUs (Intel Xeon), summing to 6.3 min.", "Our DFT code, r²SCAN single point, 32 runs (26 atoms, 64 k-points): 13 to 42 s each on 16 vCPUs (Intel Xeon), summing to 12 min.", "Our DFT code, r²SCAN DFPT permittivity and Born charges with their ground state (13 atoms, 108 k-points, further k-points of its own for the field's response): 13 s on 16 vCPUs (Intel Xeon).", "phonopy, phonon spectrum and thermal properties from given force constants (13 atoms): 9 s on 4 vCPUs (Intel Xeon).", "phonopy, phonon density of states from given force constants (13 atoms): 4 s on 4 vCPUs (Intel Xeon).", "phonopy, phonon dispersion from given force constants (13 atoms): 1 s on 4 vCPUs (Intel Xeon).", "Together these used 3.6 vCPU-hours."]}}